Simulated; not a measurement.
{"formula": "MgCdSi2As4", "space_group": "I-4", "property": "electronic permittivity and Born charges", "method": {"name": "HSE06 perturbation theory, with the ions held, on the structure from r²SCAN", "program": "dft", "known_error": "In our tests of HSE06 on 19 crystals without moments, the electronic permittivity was typically 2% from the measured one, and at worst 35% too low."}, "notes": ["The indices and the reflectance, at normal incidence, hold well below the gap and above the vibrations, and the polarisability is by Clausius and Mossotti's relation. A single permittivity is a mean over directions, and the single index and the reflectance follow from the mean electronic permittivity. The principal indices are listed lowest first, and the birefringence is their spread.", "Tensors have x along a and y in the plane of a and b, and a Born tensor is that of the atom at its site's listed position, with a row for each direction of the field. An element's sites are numbered in the structure's order.", "The structure's stability wasn't tested in HSE06.", "The remaining notes are on the crystal's structure and ground state.", "The gap in r²SCAN is typically 20 to 30% too narrow, by our tests."], "structure": {"cell": {"a": 5.912, "c": 10.823}, "sites": [["Mg", "2a", 0, 0, 0], ["Cd", "2c", 0, 0.5, 0.25], ["Si", "2b", 0, 0, 0.5], ["Si", "2d", 0, 0.5, 0.75], ["As", "8g", 0.2114, 0.2535, 0.6229]], "relaxed_in": "r²SCAN", "starting_structure": "a calculated one from the Open Quantum Materials Database"}, "values": {"electronic_permittivity": 9.48, "refractive_index": 3.08, "principal_refractive_indices": [3.077, 3.077, 3.083], "birefringence": 0.006, "reflectance_below_the_gap": 0.26, "electronic_polarisability_Å3_per_formula_unit": 33.4, "electronic_permittivity_tensor": [[9.47, 0, 0], [0, 9.47, 0], [0, 0, 9.51]], "born_charges_e": [{"site": "Mg", "mean": 1.93, "tensor": [[2.09, 0.13, 0], [-0.13, 2.09, 0], [0, 0, 1.62]]}, {"site": "Cd", "mean": 2.08, "tensor": [[2.29, -0.1, 0], [0.1, 2.29, 0], [0, 0, 1.67]]}, {"site": "Si1", "mean": 2.03, "tensor": [[1.88, -0.19, 0], [0.19, 1.88, 0], [0, 0, 2.32]]}, {"site": "Si2", "mean": 1.97, "tensor": [[2.01, 0.5, 0], [-0.5, 2.01, 0], [0, 0, 1.9]]}, {"site": "As", "mean": -2.0, "tensor": [[-2.02, -0.05, 0.09], [0.13, -2.11, -0.12], [-0.03, 0.01, -1.88]]}]}, "ground_state": {"method": "r²SCAN", "program": "dft", "energy_above_hull_meV_per_atom": 0, "magnetic_order": "none"}, "run_times": {"this_property": ["HSE06 single point (8 atoms, 3×3×3 k-mesh): 23 s on 16 vCPUs (Intel Xeon).", "HSE06 DFPT permittivity and Born charges with their ground state (8 atoms, 3×3×3 k-mesh, 6×6×6 k-mesh for the field's response in a reduced basis, 2×2×2 k-mesh for the exact exchange in that response): 8.8 min on 32 vCPUs (AMD EPYC).", "Together these used 4.8 vCPU-hours."]}}